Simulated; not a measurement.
{"formula": "Mg2VNi3Bi3", "space_group": "Cc", "property": "magnetic ordering temperature, exchange couplings and magnons", "method": {"name": "r²SCAN linear response, with a classical Monte Carlo", "program": "The DFT code and UppASD 6.0.2", "known_error": "On insulators it came within a fifth of the measured ordering temperature for 10 of 16 in our first test, but within a quarter for only 3 of 11 in a second, where it gave 0.5 to 5 times the measured one."}, "notes": ["These values belong to the calculated collinear order, which may well not be the real one, and another order would have others.", "The spins are turned slightly, with all the electrons free to relax, and the energy is mapped on E = −Σ J e·e over pairs of unit vectors, so a positive J favours parallel spins.", "The response is on a k-mesh of 60 points, with 372 empty bands and a smearing of 0.05 eV.", "The model leaves out anisotropy, which can hold a collinear order against a small gain.", "The Curie–Weiss temperature is much rougher than an ordering temperature, and can have the wrong sign where couplings compete.", "A coupling's neighbours are the number of such pairs that an atom of its first site has, on average.", "With the same couplings, quantum spins S would have mean-field and Curie–Weiss temperatures (S + 1)/S times as large as these classical ones.", "An element's sites are numbered as they come in the structure.", "The values leave out spin–orbit coupling.", "The remaining notes are on the crystal's structure and ground state.", "Without spin–orbit coupling, the gap in r²SCAN of a compound of Pb, Bi or Po can be far wider than the real one, as it is in PbTe and Bi₂Te₃.", "r²SCAN can choose the wrong magnetic order, or give one to a crystal that really has none."], "caution": "Some of these results are doubtful; see the notes after them.", "structure": {"cell": {"a": 7.498, "b": 12.977, "c": 7.493, "beta": 109.42}, "sites": [["Mg", "4a", 0, 0.0832, 0], ["Mg", "4a", 0.0062, 0.2501, 0.5002], ["V", "4a", 0.0079, 0.4162, 0.0063], ["Ni", "4a", 0.3602, 0.4161, 0.1213], ["Ni", "4a", 0.3866, 0.2401, 0.6213], ["Ni", "4a", 0.3898, 0.0754, 0.1362], ["Bi", "4a", 0.2509, 0.0824, 0.7561], ["Bi", "4a", 0.2553, 0.4137, 0.7491], ["Bi", "4a", 0.2571, 0.2463, 0.2504]], "relaxed_in": "r²SCAN", "starting_structure": "a calculated one from the Open Quantum Materials Database"}, "values": {"neel_temperature_K": null, "mean_field_temperature_K": null, "curie_weiss_temperature_K": -481, "model_keeps_the_order": false, "magnon_bandwidth_meV": null, "mean_spins_within_spheres_μB": {"V": 1.6}, "chief_couplings": [{"pair": "V–V", "distance_Å": 4.33, "neighbours": 2, "spins": "opposed", "J_meV": -33.7}, {"pair": "V–V", "distance_Å": 6.11, "neighbours": 2, "spins": "half opposed", "J_meV": -6.2}, {"pair": "V–V", "distance_Å": 7.49, "neighbours": 12, "spins": "42% opposed", "J_meV": {"from": -6.4, "to": 0.6}}, {"pair": "V–V", "distance_Å": 8.66, "neighbours": 2, "spins": "opposed", "J_meV": -3.7}]}, "ground_state": {"method": "r²SCAN", "program": "dft", "energy_above_hull_meV_per_atom": 66, "magnetic_order": "antiferromagnetic"}, "notes_on_the_results": {"notes": ["In this calculation it is an insulator, with a gap of 0.17 eV. That is judged on a k-mesh, between whose points so narrow a gap may close. The moments on Ni1 (0.11 μB) and Ni2 (0.13 μB) count as induced, and not as spins.", "All of one atom's couplings add up to: V +86.1 meV. In such a sum each counts as positive where it favours this order. The model fades them out between 7 and 14 Å, and each sum is of the faded ones, though the chief couplings are given whole. Pairs that the crystal's symmetry relates have different couplings in this order, which no Heisenberg model on a rigid lattice would give. The couplings are therefore averaged, and then add up to: V +83.9 meV. In the model, parallel spins lie 104 meV per spin above this order, with the structure held.", "Cooled in UppASD, the model ends in a spiral or canted state, 1.2 meV per spin below this order. That gain is 2.8% of the cooled state's energy. In that state the V–V pairs at 6.11 Å that are parallel in this order have a mean cosine of −0.31, and the V–V pairs at 7.49 Å that are opposed in this order have a mean cosine of −0.26. That is for the averaged couplings. With those that were calculated, a small turn lowers this order's energy.", "In a classical Monte Carlo (UppASD) the cooled state orders at 149 K, against 333 K in mean field. Since that state isn't the collinear order that was calculated, neither of its temperatures is given as a value. Couplings from small turns may not hold so far from the calculated order, so they suggest only that turning some spins would lower it.", "The remaining notes are on the crystal's structure and ground state.", "The ground state's band edges weren't searched for again with spin–orbit coupling, so its gap with that may be too wide."]}, "run_times": {"this_property": ["r²SCAN single point (36 atoms, 30 k-points, spin-polarised, light settings): 50 s on 16 vCPUs (AMD EPYC).", "r²SCAN single point with exchange couplings (36 atoms, 60 k-points, spin-polarised): 53 min on 32 vCPUs (Intel Xeon).", "UppASD, classical Heisenberg Monte Carlo temperature scan with the model's ground state (4 spins and 132 couplings per cell, supercells of some thousands of spins): 2.3 min on 16 vCPUs (AMD EPYC).", "Together these used 29 vCPU-hours."]}}